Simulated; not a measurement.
{"formula": "LiMg2HgF8", "space_group": "Cmmm", "property": "refractive index and optical absorption", "method": {"name": "r²SCAN by independent particles, moved to HSE06's gap, without excitons, local fields, phonons or spin–orbit coupling", "program": "dft", "known_error": "We have no test on magnets, and in our tests on 54 other crystals with direct gaps over 1.2 eV, it missed the refractive index measured below the gap by 3% on average."}, "notes": ["The onsets share the error of HSE06's gap. We have no test on such magnets, and in our tests on 44 magnetic insulators of 3d metals HSE06 missed the measured gap by 0.7 eV on average.", "The remaining notes are on the crystal's structure and ground state.", "r²SCAN can choose the wrong magnetic order, or give one to a crystal that really has none."], "caution": "Some of these results are doubtful; see the notes after them.", "values": {"refractive_index_at_long_wavelengths": 1.72, "electronic_permittivity": 2.99, "refractive_index_at_589_nm": 2.31, "refractive_index_at_589_nm_by_polarisation": {"along a": 2.86, "along b": 1.61, "along c": 2.48}, "birefringence_at_long_wavelengths": 0.417, "birefringence_at_589_nm": 1.25, "abbe_number": null, "onset_of_direct_absorption_at_1_per_μm_eV": 1.77, "onset_above_band_gap_eV": 0.07, "onset_of_direct_absorption_at_10_per_μm_eV": 2.13, "direct_absorption_at_589_nm_per_μm": 4.4, "efficiency_of_an_ideal_solar_cell_0.5_μm_thick_by_direct_absorption_percent": 23.7}, "structure": {"cell": {"a": 6.766, "b": 7.073, "c": 6.101}, "sites": [["Li", "2a", 0, 0, 0], ["Mg", "4l", 0, 0.5, 0.2407], ["Hg", "2d", 0, 0, 0.5], ["F", "4i", 0, 0.315, 0], ["F", "4j", 0, 0.3283, 0.5], ["F", "8o", 0.2004, 0, 0.2382]], "relaxed_in": "r²SCAN", "starting_structure": "a calculated one from the Alexandria database"}, "ground_state": {"method": "r²SCAN", "program": "dft", "energy_above_hull_meV_per_atom": 58, "magnetic_order": "antiferromagnetic"}, "notes_on_the_results": {"notes": ["Every transition is moved up by 1.22 eV, which makes the least direct gap 1.74 eV, as in HSE06. The band gap in HSE06 is 1.70 eV, and without phonons nothing is absorbed between the two.", "The transition across r²SCAN's least direct gap is forbidden or nearly so: its Kane energy 2|p|²/m is under 0.01 eV. No transition at that point up to 3.0 eV higher has a mean Kane energy of 1 eV.", "Some polarisation reaches 1 per μm at 1.75 eV, and at 2.13 eV all of them do, a spread of 0.37 eV. By axis, it is first reached at 1.75 eV along a, 2.13 eV along b and 1.77 eV along c. In between, the strongest absorption falls back to 0.87 per μm, at 2.06 eV.", "Up to 9 eV, the mean ε₂, smoothed by 0.1 eV, has 5 peaks, of which the lowest in energy and the most prominent are 3.8 at 2.7 eV, 1.1 at 3.9 eV, 2.2 at 4.8 eV and 0.97 at 5.7 eV.", "Light of 589 nm lies above the direct gap, so the index there is the real part of a complex one, which we haven't tested and which can change fast with the wavelength. The mean index rises by 0.2469 from 656 to 486 nm, for an Abbe number of 5.3, which doesn't count, since the crystal absorbs at or near those wavelengths.", "The mean indices, the absorption, its onsets and the efficiency are from n and k averaged over the three principal polarisations, whose permittivities are the eigenvalues of the complex tensor. The electronic permittivity is the mean of those eigenvalues in the static limit, and so needn't be the mean index squared. At 589 nm the three polarisations have indices of 1.61, 2.48 and 2.86, and coefficients 4πk/λ of 0.54, 4.2 and 8.4 per μm. Where the polarisations differ much, a real film or powder can be far from their mean, depending on its grains' size and orientation.", "Sunlight (AM1.5G) offers 22.4 mA/cm² above the band gap of 1.70 eV, of which a film 500 nm thick on a mirror, with no reflection at its front, absorbs 18.4. With only the radiative loss of a perfect absorber with that gap, a film's efficiency would be 23.7%. That is as uncertain as the absorption near the edge.", "At photon energies where a polarisation has a negative ε₁ and an ε₂ under 0.05, it reflects light and hardly absorbs it, so its k counts as zero in the absorption, the onsets and the efficiency.", "The shift exceeds the gap that it corrects, so the strength of the absorption near the edge is uncertain. Where that absorption is strong, the index is uncertain too, even at long wavelengths. In a magnet one shift for all transitions is crude, and those within an ion's own shell, which colour many such crystals, are missing. If p, d or f levels of Hg form a band edge, spin–orbit coupling mixes them, which can brighten a weak or forbidden transition, though not one that parity forbids, and can shrink the spread between polarisations.", "The remaining notes are on the crystal's structure and ground state.", "In r²SCAN, a gap as narrow as this crystal's is often half the real one, or less."]}, "run_times": {"this_property": ["HSE06 single point with band energies (24 atoms, 30 k-points, bands at 8 k-points, spin-polarised): 82 s on 16 vCPUs (Intel Xeon).", "r²SCAN single point with independent-particle optics (24 atoms, 128 k-points, 165 bands, k·p interpolation between the k-points, spin-polarised): 69 s on 16 vCPUs (Intel Xeon).", "r²SCAN single point with independent-particle optics (24 atoms, 128 k-points, 1 k-point for the optics, 31 empty bands, spin-polarised): 44 s on 16 vCPUs (Intel Xeon).", "Together these used 52 vCPU-minutes."]}}